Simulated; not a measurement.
{"formula": "K3NpV2S6", "space_group": "C2/m", "property": "orbital make-up of the electronic states", "method": {"name": "r²SCAN, with Löwdin's projections of the states", "program": "our DFT code", "known_error": "In our tests on 61 crystals, our DFT code and VASP agreed within 0.05 eV on a centre and 1 point on a share nine times in ten, but another choice of orbitals often changes a share by 10 to 60% of itself, and typically moves a centre by 0.1 eV, or by 0.3 for an early metal's d and 0.7 for a metal's p."}, "notes": ["Our DFT code projects the states on free atoms' orbitals, made orthogonal by Löwdin's method, and our own script averages over energy, so counts and shares are approximate.", "A shell's centre is the mean energy of the middle 80% of its filled states, over all its element's atoms, and its marks are the means around their 10% and 90% points. Its count includes its share of the bonds, so a formally empty shell has one too.", "Energies are from the Fermi level, and states are counted down to −12 eV, or −17 for K 3p, Np 6d, V 3d and S 3p. A shell may have gaps between its marks, so its centre is a mean and needn't be a level. Weight in a distant band can pull a mark far out, and the centre too.", "In reality the 5f states of Np are much changed by spin–orbit coupling and by correlation, which are left out, so their figures are only a rough guide.", "Densities of states are of both spins, and are converged to about 5%, except beside narrow peaks and in dips. Those at the Fermi level are averaged over about 0.1 eV, so beside a steep edge they take in its tail.", "The empty d shell of K isn't projected on, though those of Ca, Sr and Ba are. So the other atoms' figures take in part of that weight, and can read up to about a fifth higher than they would beside one of those three.", "The rest of the states lies in shells that aren't named, such as most elements' outer s, or in no orbital, as between the atoms. Most metals' empty p shells aren't projected on, so their neighbours' counts and shares take in part of that weight.", "The d shell of Np is wide enough to take in part of the neighbours' states, so its weight in the filled states and at the Fermi level can be too high.", "The remaining notes are on the crystal's structure and ground state.", "A partly filled 5f shell has several states in r²SCAN, and a calculation can end in one that is up to 0.1 eV per atom above the lowest, with another gap and another ranking of the magnetic orders.", "The ground state's moments on neptunium are the spins alone, without the orbital moments that spin–orbit coupling brings. The real moments on neptunium, and their order, may be quite different, or they may vanish.", "Without a U, r²SCAN can turn an insulating sulfide or selenide with moments into a metal, as r²SCAN did GaV₄S₈ in our tests, though most such metals had no gap in HSE06 either.", "r²SCAN can give a metal moments that are too large, or that the real one lacks, and can choose the wrong order."], "caution": "The crystal's structure or ground state is in some doubt; see the notes after the results.", "structure": {"cell": {"a": 6.599, "b": 11.43, "c": 7.559, "beta": 107}, "sites": [["K", "2a", 0, 0, 0], ["K", "4g", 0, 0.3362, 0], ["Np", "2d", 0, 0.5, 0.5], ["V", "4h", 0, 0.1669, 0.5], ["S", "4i", 0.2094, 0, 0.6885], ["S", "8j", 0.2401, 0.3233, 0.6895]], "relaxed_in": "r²SCAN", "starting_structure": "a calculated one from the Alexandria database"}, "values": {"filled_shells": {"K 3p": {"electrons_per_atom": 6.0, "centre_eV": -14.49, "lower_mark_eV": -14.7, "upper_mark_eV": -14.1}, "Np 6d": {"electrons_per_atom": 2.3, "centre_eV": null, "lower_mark_eV": null, "upper_mark_eV": -2.3}, "Np 5f": {"electrons_per_atom": 4.0, "centre_eV": -1.11, "lower_mark_eV": -2.6, "upper_mark_eV": -0.5}, "V 3d": {"electrons_per_atom": 3.6, "centre_eV": -1.53, "lower_mark_eV": -4.3, "upper_mark_eV": -0.2}, "S 3p": {"electrons_per_atom": 4.8, "centre_eV": -3.05, "lower_mark_eV": -4.4, "upper_mark_eV": -1.9}}, "states_at_the_fermi_level_per_eV_per_atom": 0.57, "mean_states_per_eV_per_atom_in_ranges_from_the_fermi_level": {"−1.5 to 0 eV": 0.45, "−0.3 to 0 eV": 0.37, "0 to 0.3 eV": 0.28, "0 to 1.5 eV": 0.28}, "shares_at_the_fermi_level_percent": {"V 3d": 79, "S 3p": 9, "Np 5f": 8, "Np 6d": 1, "the rest": 3}, "states_at_the_fermi_level_per_eV_per_atom_of_its_element": {"Np 6d": 0.068, "Np 5f": 0.57, "V 3d": 2.72, "S 3p": 0.1}}, "ground_state": {"method": "r²SCAN", "program": "our DFT code", "energy_above_hull_meV_per_atom": 22, "magnetic_order": "ferromagnetic", "kind_of_order_is_decided_in_this_method": false}, "notes_on_the_results": {"notes": ["Part of Np 6d lies far down, among the s bands, which pull its lower mark down to −12.8 eV, and can pull its centre too, which comes out at −5.26 eV, so neither is given as a value.", "Within 1.5 eV of the Fermi level the density of states, per eV and atom and averaged over about 0.1 eV, is highest (1.08) at +1.15 eV. It stays above half of that from +1.02 to +1.28 eV. Unaveraged, it is under 0.002, as in a gap or a very light band, from about +0.18 to +0.83 eV.", "The remaining notes are on the crystal's structure and ground state.", "The magnetic order is undecided, since the lowest states are too close to rank with confidence.", "The ground state's Fermi level lies about 0.1 eV below a gap of about 0.7 eV, with 1 hole between them for every 12 atoms. r²SCAN puts the filled 5f levels of neptunium too high and the empty ones too low, which can close a gap, and then makes its magnetic order unreliable."]}, "run_times": {"this_property": ["Our DFT code, r²SCAN single point with density of states (12 atoms, 245 k-points, 1,296-point k-mesh for the density of states, spin-polarised): 2.9 min on 16 vCPUs (Intel Xeon)."]}}